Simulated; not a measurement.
{"formula": "Ba2Mg3Si4", "space_group": "C2/m", "property": "surface energy and work function", "of": {"face": "(2 0 -1)", "termination": "Mg, with Si at 0.14 Å and 2 Si at 0.30 Å beneath it as cut"}, "method": {"name": "r²SCAN on a slab", "program": "dft", "known_error": "In our r²SCAN tests, work functions were 0.2 eV too low on average and up to 0.7 (37 faces of 16 crystals), and five elements' mean surface energies within 21% of measurement; compounds' are untested."}, "notes": ["The surface stress is rough: in our test on one face of a metal, it went from 0.8 to 1.9 N/m with the mesh and the thickness.", "The cut breaks 15.9 Ba–Si (3.42 to 3.57 Å), 10.6 Ba–Mg (3.42 to 3.64 Å), 4.0 Si–Si (2.40 to 2.44 Å), 2.6 Mg–Mg (3.29 Å) and 2.6 Mg–Si (2.79 Å) bonds per nm², for the two new faces together.", "The slab is bare and stoichiometric. A learned potential (PET-OMat) chose its cut and starting positions, from which r²SCAN relaxed it. A reconstruction may have been missed, and no other thickness was tried."], "structure": {"cell": {"a": 12.092, "b": 4.628, "c": 15.677, "beta": 94.85}, "sites": [["Ba", "4i", 0.0596, 0, 0.3654], ["Ba", "4i", 0.1585, 0, 0.0898], ["Mg", "4i", 0.1042, 0, 0.8448], ["Mg", "4i", 0.2192, 0, 0.5688], ["Mg", "4i", 0.3388, 0, 0.2948], ["Si", "4i", 0.2787, 0, 0.7455], ["Si", "4i", 0.401, 0, 0.4702], ["Si", "4i", 0.4407, 0, 0.0577], ["Si", "4i", 0.4754, 0, 0.7954]], "relaxed_in": "r²SCAN", "starting_structure": "a calculated one from the Materials Project", "slab": {"atoms": 36, "thickness_A": 11.6, "surface_cell": {"a": 4.63, "b": 16.48, "gamma": 81.9}}}, "values": {"surface_energy_J_per_m2": 0.7, "work_function_eV": 3.22, "tensile_surface_stress_averaged_over_directions_N_per_m": 0.8, "outer_atoms_move_out_from_slab_middle_A": {"Mg": -0.2}}, "ground_state": {"method": "r²SCAN", "program": "dft", "energy_above_hull_meV_per_atom": 0, "magnetic_order": "none"}, "notes_on_the_results": {"notes": ["Another cut of this face gives 0.63 J/m²."]}, "run_times": {"this_property": ["The learned potential PET-OMat, first guess at the structure, which DFT may not use (18 atoms): 10 s on 4 vCPUs (AMD EPYC).", "The learned potential PET-OMat, screening and relaxations of candidate slabs, 3 runs (at most 112 atoms): from 31 s (1 face) to 5.5 min (15 faces) on 16 vCPUs (AMD EPYC), summing to 6.7 min.", "r²SCAN relaxation in a fixed cell, 4 runs (cell with vacuum, 4 steps): from 65 s (18 atoms, 64 k-points) to 14 min (90 atoms, 9 k-points) on 16 vCPUs, summing to 20 min.", "r²SCAN single point, 7 runs: from 17 s (18 atoms, 144 k-points, cell with vacuum) to 6.1 min (90 atoms, 20 k-points, cell with vacuum) on 16 vCPUs, summing to 14 min.", "Together these used 11 vCPU-hours.", "These runs were for 4 cuts of its faces together."]}}